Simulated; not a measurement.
{"fragment": "TaI5", "formula": "TaI5", "covered_by": "H*, 24 in the cell, or 17.2 a nm²", "face": "Al₃Ta(110)", "about": "Part of a network of reactions for the thermal atomic layer deposition of Al3Ta on itself. The slab was cut from the crystal at rev-vdW-DF2's lattice (a = 3.846, c = 8.550 Å), and is 8.1 Å thick, with its lowest 57% of atoms held and Al outermost. In rev-vdW-DF2 it had the lowest surface energy of 23 endings of 9 low-index faces that aren't polar, each in its smallest cell, at chemical potentials midway between those of the film's equilibria with its two neighbouring solids. In rev-vdW-DF2's tests of this slab with Cl, CO and an adatom, a finer k-mesh than the energies' moved an energy of adsorption by up to 0.01 eV (0.7%), a wider cell (where the site was the same) by 0.01 eV (0.6%), and more held layers by 0.04 eV (2.3%), where the percentages are of those energies' mean size.", "method": "Plane-wave PAW DFT in our DFT code. rev-vdW-DF2 made the structures and vibrations, from starts that learned potentials proposed, and r²SCAN+rVV10, optB88-vdW and RPBE are single points on those structures. optB88-vdW is close kin to rev-vdW-DF2, so their agreement shows little. RPBE has no dispersion, so it binds large fragments too weakly, to the slab and to each other. A star marks what is adsorbed. Energies are electronic, with no zero-point energy unless they say so. PET-MAD ran with D3 dispersion. The slab is Al66Ta18, with its lowest 48 atoms held, in a cell of 1.40 nm² by 27.5 Å, with a dipole correction. Its k-mesh is 2×2 shifted for structures and 3×3 for energies, which are extrapolated from a Gaussian smearing of 0.2 eV. Each energy had a search for lower electronic states. rev-vdW-DF2's also tested for a magnet, and the other methods have spin only where it found one. In a bond or a structure the slab's atoms are marked (s) and the layer's (l), and z is from the slab's highest atom under the layer alone. Atoms count as bonded within 1.22 times the sum of their covalent radii plus 0.1 Å, and hollows of different stacking aren't told apart. Wavenumbers are with the slab held still, so by the reduced mass the stretch of a bond to one of its atoms is too low, by up to about half where that atom is much the lighter. The layer is held still too, so the stretch of a heavy atom's bond to one of its light atoms can be several times too low. The layer's copies are spectators, and whatever the equation names is added to them. Every structure has that same count, which stay whole on the slab but are arranged anew, and its energy is taken against the layer alone, as its own search arranged it, which needn't be the lowest way. What is added can squeeze the spectators into the rest of a small cell, which can cost more than on a wide face at this coverage. Only a metal atom that is added, bare or in a complex, may bond to spectators, and not if one of its ligands is their like. Any other bond to one counts as another species, and so as another step. Whether such a layer would form, or last at a process's temperature, isn't tested here.", "the_layer_alone_in_rev-vdW-DF2": {"copies_by_their_bonds": {"H to 2 Al": 11, "H to 1 Al and 1 Ta": 6, "H to 1 Al": 3, "H to 2 Al and 1 Ta": 2, "H to 1 Ta": 2}, "copies_under_a_slab_atom": 1, "it_rebuilds_the_face": "It moves atoms of the slab by up to about 1.6 Å."}, "known_errors": ["Against 9 binding energies of H, O and small molecules on Ru, Rh and Ir, derived from measurements, the mean absolute error was 0.33 eV (29% of the mean size) in rev-vdW-DF2, 0.49 (43%) in r²SCAN+rVV10, 0.33 (29%) in optB88-vdW and 0.29 (25%) in RPBE. In rev-vdW-DF2, all of them were too strong. RPBE's error is mostly that of NH₃ and two alkanes, which it binds too weakly or not at all. In rev-vdW-DF2, 7 differences between them of over 0.2 eV (0.61 on average) were 25% off, and 100% had the right sign. So rev-vdW-DF2 missed our pass mark (0.2 eV and 25%, with differences under 50% off and 85% right in sign). Trends between faces are barely tested. No measured case had a halogen, a precursor or a large ligand, or was on Mo or a compound.", "In all 26 whole reactions that were checked against tabulated enthalpies (of metal halides, carbonyls and RuO₄), all four methods put the way from the gaseous precursor to the film too far uphill, by a mean 1.6 to 1.9 eV a molecule (47% to 57% of the mean size). Their spread doesn't show this error, and how it's shared among the steps is unknown.", "That check is of clean faces. Among spectators only two values were checked, water's binding among O on Ru and CO's barrier to burning among O on Rh (with 0.44 of a layer, against the measured 0.5), and the mean absolute error was 0.18 eV (20% of the mean size) in rev-vdW-DF2, 0.33 (37%) in r²SCAN+rVV10, 0.18 (21%) in optB88-vdW and 0.27 (30%) in RPBE. These are too few for a pass.", "A lower arrangement may exist. A fragment that is no step's reactant has seldom had such a start.", "Of 161 random states and tops on covered faces, a search twice as long from another seed found one lower by over 0.1 eV for 29 (18%), by 1.12 eV at most, and only a higher one for 25. It found one for 1 of the 2 that had none.", "In 14 random cases with no spin in the narrower cells, VASP's r²SCAN+rVV10 gave the saddles' heights over their two ends within 0.008 eV of this program's on average (1.0% of their mean size), and 0.04 eV at worst."], "search": "The learned potential PET-MAD relaxed 112 starts, and then 192 changes to the lowest. The starts brought the free molecule down onto the layer or into a hole in it, or took its poses from the clean face, so a lower form may lie behind a barrier. Some were set aside, as it broke up (16 starts); two spectators came within bonding distance (9 starts); one of the slab's atoms left its site (3 starts). Another learned potential relaxed the lowest again. DFT relaxed 7 of the proposed structures.", "reaction": "TaI5(g) → TaI5*", "its_energy_eV": {"covered": {"rev-vdW-DF2": -1.9, "r²SCAN+rVV10": -2.19, "optB88-vdW": -2.03, "RPBE": -0.31, "range": "1.88 eV, 117% of their mean size (0.29 eV without RPBE)", "signs": "agree"}, "clean": {"rev-vdW-DF2": -2.69, "r²SCAN+rVV10": -2.89, "optB88-vdW": -2.66, "RPBE": -1.1}}, "rise_from_the_clean_face_eV": {"rev-vdW-DF2": 0.79, "r²SCAN+rVV10": 0.7, "optB88-vdW": 0.63, "RPBE": 0.79, "range": "0.16 eV, 22% of their mean size (0.16 eV without RPBE)", "signs": "agree"}, "entrance": "PET-MAD pressed the molecule through the layer onto the slab and lifted it off in several ways, and DFT relaxed only the highest point of the lowest one or two, with the height of its centre held and springs that keep its bonds from stretching far, which can raise it. A point whose layer then moved by over 0.8 Å is passed over, so the easiest way in may be lower. It lay 4.2 Å from the slab, and at -0.58 eV against the free molecule in rev-vdW-DF2. So no clear barrier over the gas was seen, but the potential may hide one further in. The layer moved by up to 0.5 Å in that relaxation, so a point further in may lie higher.", "in_rev-vdW-DF2": {"bonded": "I to 1 Al; Ta to a spectator's H", "bonded_on_the_clean_face": "Ta to 3 Al and 1 Ta; I to 2 Al (×2); I to 1 Al (×2)", "bonds_to_the_slab_Å": {"I4–Al(s)": [2.71]}, "own_bonds_Å": {"Ta1–I2": 2.72, "Ta1–I3": 2.73, "Ta1–I4": 3.0, "Ta1–I5": 2.68, "Ta1–I6": 2.66}, "bader_charge_e": -0.35, "bader_charges_e": {"Ta1": 1.72, "I2": -0.4, "I3": -0.4, "I4": -0.54, "I5": -0.37, "I6": -0.35}, "work_function_eV": {"the_layer_alone": 4.42, "with_it": 4.66}, "moment_of_the_cell_μB": 0.34, "to_the_nearest_spectators_Å": ["Ta1–H(l) 1.88", "I4–H(l) 3.01", "I3–H(l) 3.02"], "structure_Å": "Ta1 0.00 0.00 2.80; I2 -1.15 2.41 2.29; I3 1.31 -2.37 2.43; I4 2.60 1.32 2.10; I5 -2.37 -1.23 2.97; I6 0.69 0.41 5.33; Al(s) 2.88 0.87 -0.55; H(l) 0.26 0.01 0.94; H(l) 4.23 -0.18 0.06; H(l) 1.14 -2.40 -0.58"}, "notes": ["TaI5* is bound differently on the clean face (Ta to 3 Al and 1 Ta; I to 2 Al (×2); I to 1 Al (×2)), so the two faces' values are of unlike states."], "doubts": ["Some of these results are doubtful; see the notes after them."], "notes_on_the_results": {"doubts": ["TaI5*, with the layer, moves an atom of the slab by about 1.58 Å, so it doesn't simply lie on the face as that was cut.", "On PET-MAD 21 of 112 starts of TaI5* broke up, so it may split where it reaches the slab, as most of those starts put it in a ready hole in the layer. Its state is only the lowest that stayed whole.", "In rev-vdW-DF2 1 of 5 starts of TaI5* on the clean face didn't stay as they were. The lowest of those became TaI4* + I*, 1.18 eV below the given state, which may be short-lived."]}, "run_times": ["a search for a fragment's layers with the learned potential PET-MAD (117 atoms): 1,854 s on 16 vCPUs (AMD EPYC).", "anneals by molecular dynamics, and relaxations with a learned potential, and not DFT (108 atoms): 93 s on one shared H100.", "relaxations with a learned potential, and not DFT, 2 runs (108 to 114 atoms): 1 to 2 s each on one shared H100.", "rev-vdW-DF2 relaxation of a slab in our DFT code, 12 runs (108 to 114 atoms): 49 to 1,431 s each on 16 vCPUs (AMD EPYC, Intel Xeon).", "rev-vdW-DF2 single point on a slab in our DFT code, with a search for lower electronic states, 6 runs (108 to 114 atoms): 19 to 661 s each on 16 vCPUs (AMD EPYC, Intel Xeon).", "a search for a fragment's poses with the learned potential PET-MAD (90 atoms): 703 s on 16 vCPUs (Intel Xeon).", "a search for a fragment's poses among spectators with the learned potential PET-MAD (114 atoms): 1,792 s on 16 vCPUs (Intel Xeon).", "r²SCAN+rVV10 single point on a slab in our DFT code, with a search for lower electronic states, 3 runs (108 to 114 atoms): 294 to 556 s each on 16 vCPUs (Intel Xeon).", "optB88-vdW single point on a slab in our DFT code, with a search for lower electronic states, 3 runs (108 to 114 atoms): 134 to 209 s each on 16 vCPUs (Intel Xeon).", "RPBE single point on a slab in our DFT code, with a search for lower electronic states, 3 runs (108 to 114 atoms): 35 to 200 s each on 16 vCPUs (AMD EPYC, Intel Xeon).", "rev-vdW-DF2 single point on a slab in our DFT code, with a search for lower electronic states (114 atoms): 706 s on 32 vCPUs (Intel Xeon).", "rev-vdW-DF2 force constants of an adsorbate by finite differences in our DFT code (114 atoms): 1,252 s on 16 vCPUs (Intel Xeon).", "r²SCAN+rVV10 single point on a slab in our DFT code, with a search for lower electronic states (114 atoms): 636 s on 32 vCPUs (AMD EPYC).", "optB88-vdW single point on a slab in our DFT code, with a search for lower electronic states (114 atoms): 300 s on 32 vCPUs (Intel Xeon).", "RPBE single point on a slab in our DFT code, with a search for lower electronic states (114 atoms): 520 s on 32 vCPUs (Intel Xeon).", "rev-vdW-DF2 relaxation with a molecule's height held in our DFT code, with the learned potential PET-MAD choosing the steps, 2 runs (114 atoms): 218 to 348 s each on 16 vCPUs (Intel Xeon)."]}